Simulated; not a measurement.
{"formula": "YIrF6", "space_group": "R-3", "property": "band gap", "method": {"name": "HSE06, without phonons or spin–orbit coupling, but for the values that name the coupling", "program": "dft", "known_error": "We have no test on such crystals, and in our tests on nine compounds of Pd, Pt or Ir without moments, none an oxide, fluoride or chloride, HSE06 missed the measured gap by 0.3 eV on average, either way."}, "notes": ["If this gap lies between the filled and the empty d levels of Ir, excitations within that shell can absorb light far below it.", "The change that spin–orbit coupling makes to the gap is from HSE06 made self-consistent with it.", "Coordinates of k are in the reciprocal axes of the conventional cell."], "structure": {"cell": {"a": 5.279, "c": 14.838}, "sites": [["Y", "3a", 0, 0, 0], ["Ir", "3b", 0, 0, 0.5], ["F", "18f", 0.0193, 0.3719, 0.2474]], "relaxed_in": "r²SCAN", "starting_structure": "a calculated one from the Alexandria database"}, "values": {"band_gap_eV": 4.5, "gap_type": "indirect", "valence_top_at": "zone-boundary point k = (0, 0, 1.5)", "conduction_bottom_at": "zone-boundary point k = (0, 0.5, 1)", "least_direct_gap_eV": 4.56, "least_direct_gap_at": "zone-boundary point k = (0, 0.5, 1)", "band_gap_with_spin_orbit_eV": 4.14, "least_direct_gap_with_spin_orbit_eV": 4.27}, "ground_state": {"method": "r²SCAN", "program": "dft", "energy_above_hull_meV_per_atom": 73, "band_gap_eV": 2.85, "band_gap_with_spin_orbit_eV": 2.49, "magnetic_order": "none"}, "run_times": {"this_property": ["HSE06 single point with band energies, 2 runs (8 atoms): 7 s (50 k-points, bands at 1 k-point) and 15 s (98 k-points, bands at 3 k-points) on 16 vCPUs (AMD EPYC).", "HSE06+SOC single point with band energies (8 atoms, 50 k-points, bands at 1 k-point): 34 s on 16 vCPUs (AMD EPYC).", "Together these used 15 vCPU-minutes."]}}